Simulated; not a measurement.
{"formula": "TiRuPt", "space_group": "Amm2", "property": "Mössbauer parameters", "of": {"nucleus": "99Ru"}, "method": {"name": "r²SCAN", "program": "dft", "known_error": "In our tests its isomer shifts missed 11 measured ones by 0.06 mm/s on average, of a range of 1.9."}, "notes": ["The parameters are for atoms at rest. Velocities are for the γ ray of 89.4 keV. The coupling is eQVzz, for the excited level's tabulated quadrupole moment Q of +231 mb (Stone, IAEA, INDC(NDS)-0833, 2021). A site's number counts its element's sites in the structure's order.", "The isomer shift is against Ru metal, from the density at the nucleus by a straight line that is fitted to the measured shifts of 11 sites. Four of those are complex ions, which we calculated in salts of our own choice. We haven't compared this nucleus's calculated couplings with measured ones.", "Spin–orbit coupling is left out, which can move the gradients at and beside Pt. In our tests it moved some heavy elements' by next to nothing, and Bi's in Bi₂Se₃ by over half.", "Where the asymmetry is near 1, the signs and Vzz's axis say little."], "values": {"sites": {"Ru1": {"isomer_shift_mm_per_s": -0.12, "quadrupole_coupling_mm_per_s": -0.51, "Vzz_1e21_V_per_m2": -6.61, "asymmetry": 0.28, "Vzz_axis": "along b"}, "Ru2": {"isomer_shift_mm_per_s": -0.16, "quadrupole_coupling_mm_per_s": 0.16, "Vzz_1e21_V_per_m2": 2.1, "asymmetry": 0.88, "Vzz_axis": "along a"}}, "mean_isomer_shift_mm_per_s": -0.14}, "structure": {"cell": {"a": 3.725, "b": 3.958, "c": 11.933}, "sites": [["Ti", "2a", 0, 0, 0], ["Ti", "2a", 0, 0, 0.3086], ["Ru", "2b", 0.5, 0, 0.1549], ["Ru", "2b", 0.5, 0, 0.4902], ["Pt", "2a", 0, 0, 0.6544], ["Pt", "2b", 0.5, 0, 0.8239]], "relaxed_in": "r²SCAN", "starting_structure": "a calculated one from the Alexandria database"}, "ground_state": {"method": "r²SCAN", "program": "dft", "energy_above_hull_meV_per_atom": 74, "magnetic_order": "none"}, "notes_on_the_results": {"notes": ["By Löwdin's projections, Ru1's d orbitals hold 7.41 electrons, and dxy + dx²−y² − (dxz + dyz)/2 − dz² is +0.03, with z along the axis of Vzz; Ru2's d orbitals hold 7.40 electrons, and dxy + dx²−y² − (dxz + dyz)/2 − dz² is −0.11, with z along the axis of Vzz. These counts move charge from anions to cations, so they compare only between sites with like neighbours, and to about 0.03 electron. A positive imbalance makes Vzz more positive, but uneven p orbitals, which aren't counted, often outweigh it."]}, "run_times": {"this_property": ["r²SCAN single point with electric field gradients (6 atoms, 4,500 k-points): 53 s on 16 vCPUs (Intel Xeon).", "r²SCAN single point with electric field gradients (6 atoms, 2,080 k-points): 2.2 min on 4 vCPUs (Intel Xeon).", "r²SCAN single point (6 atoms, 972 k-points): 71 s on 4 vCPUs (Intel Xeon).", "Together these used 28 vCPU-minutes."]}}